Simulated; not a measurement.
{"formula": "Al2SiTe", "space_group": "I-42d", "property": "point defect", "of": {"defect": "interstitial Si"}, "method": {"name": "r²SCAN+rVV10 supercell at one k-point, searched from several starting structures in PBEsol, corrected for its size, and set against HSE06's band edges", "program": "VASP 6.6.1, with our DFT code for the band edges and the permittivity, and pydefect 0.10.1 for the correction"}, "notes": ["Charges from +4 to 0 were calculated, in a supercell of 48 atoms whose images lie 11.1 Å apart. There, at one mean-value k-point, away from Γ, VASP relaxed 29 defect structures with PBEsol, and then, with r²SCAN+rVV10, the best at each charge that the defect held. A relaxation stops, often at its first step in the second functional, once it is predicted to gain under 4 meV more in the first or 8 meV in the second, and that gain is counted. One that runs out of steps may have up to 50 meV left. The size correction (after Kumagai and Oba) uses a static permittivity of 11.5 to 12.1 by axis.", "The remaining notes are on the crystal's structure and ground state.", "The gap in r²SCAN+rVV10 is typically 20 to 30% too narrow, by our tests.", "With spin–orbit coupling a gap in r²SCAN+rVV10 is usually too narrow, so it needn't be nearer the real one than the gap without."], "caution": "Some of these results are doubtful; see the notes after them.", "structure": {"cell": {"a": 5.941, "c": 11.883}, "sites": [["Al", "8d", 0.2047, 0.25, 0.125], ["Si", "4a", 0, 0, 0], ["Te", "4b", 0, 0, 0.5]], "relaxed_in": "r²SCAN+rVV10", "starting_structure": "a calculated one from the Alexandria database"}, "values": {"host_band_gap_eV": 1.58, "stable_charges": null, "transition_levels": [{"charges": "+2/+1", "above_valence_band_eV": 0.62, "below_conduction_band_eV": 0.96}, {"charges": "+1/0", "above_valence_band_eV": 0.96, "below_conduction_band_eV": 0.62}], "formation_energy_with_fermi_level_at_valence_band_top_eV": {"+3": 2.21, "+2": 1.52, "+1": 2.14, "0": 3.1}, "formation_energy_with_fermi_level_in_mid_gap_eV": 2.93, "growth_for_these_energies": {"favours_the_defect": "most", "chemical_potentials_from_elements_at_0_K_eV": {"Si": 0.0}, "in_equilibrium_with": ["the phases into which the crystal would decompose, in its place", "elemental Si"]}, "unpaired_electrons": {"+2": 0, "+1": 1, "0": 0}, "capture_of_a_carrier": {"charge_before": 2, "captures": "electron", "zero_phonon_line_eV": 0.96, "relaxation_energy_eV": 0.31, "mean_phonon_energy_meV": 23, "huang_rhys_factor": 13.7, "classical_barrier_to_nonradiative_capture_eV": 0.34, "emission_peak_if_radiative_eV": 0.65, "emission_width_at_300_K_eV": 0.31}}, "ground_state": {"method": "r²SCAN+rVV10", "program": "our DFT code", "energy_above_hull_meV_per_atom": 41, "magnetic_order": "none"}, "notes_on_the_results": {"notes": ["Aligned by the mean electrostatic potential, HSE06's valence-band top lies 0.24 eV below r²SCAN+rVV10's, and its conduction-band bottom 0.11 eV above r²SCAN+rVV10's, whose gap is 1.22 eV with the supercell's settings. These values leave out spin–orbit coupling, which narrows the ground state's gap by 0.12 eV. Unless it is said below, a deep level stays put while those edges move, so its depth changes by that edge's shift.", "At a charge of +2, it has 4 Al at 2.60 to 2.92 Å, 3 Si at 2.65 to 2.91 Å and 2 Te at 2.99 to 3.03 Å. At a charge of +1, with one unpaired electron and 43% of the atoms' spin on one Si, it has 4 Al at 2.51 to 2.88 Å and 3 Si at 2.60 to 2.93 Å. At a charge of 0, it has 4 Al at 2.46 to 2.74 Å and 3 Si at 2.64 to 2.88 Å.", "These energies put the crystal 41 meV per atom above its competing phases of other formulas, so it is taken as level with them, which narrows the chemical potentials' range or fixes them.", "At a charge of +2 the defect can capture an electron from the conduction-band bottom, which frees 0.96 eV. The atoms then move, by 4.5 amu^½ Å in mass-weighted distance, and give 0.31 eV to phonons, so the emission peaks at 0.65 eV. Of that relaxation, 0.04 eV is the correction for the cell's size, mostly for the ions' polarisation beyond it. The motion and its forces are only those within the cell. By the forces that set off that motion, the phonons' mean energy is 23 meV, and so the Huang–Rhys factor is 14. That makes the band 0.20 eV wide at half its height in the cold, and 0.31 eV at 300 K. The two states' parabolas cross 0.34 eV up, which is the classical barrier to capture without light. Any error in HSE06's gap passes into these energies. Stiff modes rule the phonons' mean energy, so the Huang–Rhys factor is a lower bound. In our tests in GaN, this method's emission peaks were 0.15 to 0.9 eV too low.", "No run was made at a negative charge, since the search stops where PBEsol shows no level of the defect's own for more electrons, so such a state isn't ruled out.", "A separate search, for the crystal's doping limits, found this defect lower, with a formation energy at the valence-band top of 5.89 eV at a charge of −2. So which charges are stable isn't settled, nor is any level or energy that this undercuts.", "These numbers aren't settled, and are only for information. The charges that came out stable are +2, +1 and 0.", "With the Fermi level at the valence-band top, the formation energy is 3.15 eV at a charge of +4. By these runs that charge is never stable, and in a larger cell the defect may not keep it.", "At a charge of +3, where it isn't stable, the last carriers may be the band's own, which only so small a cell holds near the defect. The size correction reaches 1.7 eV, so the energy at a charge of +3 is less sure. Each charge's spin was chosen at a k-point that splits degenerate levels, and in PBEsol unless another came close there, so a higher one may be the true one. Only its likeliest places were calculated, so a lower one may have been missed. Only the nearest neighbours are listed, so longer bonds may be left out."], "on_the_method": {"known_error": "This sort of defect wasn't checked systematically, but donors' levels deeper than 0.1 eV were 0.4 eV from measured ones on average, and anion vacancies' 0.6 eV; formation energies were 0.5 eV off for Schottky and Frenkel pairs, nearly all in halides, and a like calculation of neutral oxygen vacancies was 0.8 eV off."}}, "run_times": {"this_property": ["Our DFT code, r²SCAN single point, 2 runs (8 atoms): 4 s (75 k-points) and 9 s (200 k-points) on 4 vCPUs.", "Our DFT code, r²SCAN single point with band energies, 3 runs (8 atoms, 75 k-points): from 5 s (bands at 6 k-points) to 8 s (bands at 22 k-points) on 4 vCPUs, summing to 20 s.", "Our DFT code, HSE06 single point with band energies (8 atoms, 75 k-points, bands at 3 k-points): 58 s on 16 vCPUs (AMD EPYC).", "Our DFT code, r²SCAN single point with band energies (8 atoms, 5×5×5 k-mesh, bands at 4 k-points): 7 s on 4 vCPUs (AMD EPYC).", "Our DFT code, r²SCAN DFPT Γ-point phonons, permittivity and Born charges with their ground state (8 atoms, 147 k-points, 8×8×8 k-mesh for the density and further k-points of its own for the field's response): 28 s on 16 vCPUs (AMD EPYC).", "pydefect, finite-size charge corrections, 26 runs: 2 to 3 s each on 4 vCPUs, summing to 64 s.", "Its runs, timed or not, include those on the perfect crystal, and any on an element, but not those behind its hull of competing phases."]}}